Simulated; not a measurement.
{"material": "amorphous In₉₀Sn₁₀ oxide", "family": "amorphous oxide semiconductors", "design": {"base": "In", "second": "Sn", "second_percent": 10, "third": null, "third_percent": 0, "fourth": null, "fourth_percent": 0}, "nominal_atomic_percent": {"In": 35.29, "O": 60.78, "Sn": 3.92}, "method": "The learned potential PET-MAD-S 1.6 cooled 6 melts of about 102 atoms (starting temperature 3300 to 3700 K) at 75 to 660 K/ps, with its pressure corrected to DFT's, to 45% of their starting temperature, and then to 300 K in a few ps. r²SCAN+rVV10 then relaxed each glass's atoms and volume at 0 K. Springs kept the hot anions from pairing. So fast a quench leaves more disorder than a real glass has, and the composition may really crystallise or unmix. VASP then calculated the cells in r²SCAN+rVV10 at one k-point, without spin. A cell counts as relaxed if no force is over 0.15 eV/Å. A learned potential proposes how the ions follow a strain or a field, and directions in which it slides are pinned. That can leave one cell's modulus a fifth too high. The moduli are Voigt's averages, an upper bound. Neighbours are counted within 1.32 times the cation's usual distance to its three nearest anions, and their means are over the cations. The mean bond length averages each kind of bond's median. The formation energy is from the elements' crystals and molecules, whose runs had their own cutoff and k-meshes, with no correction. The electrons' responses are plain r²SCAN's. ε∞ is from our DFT code, by perturbation theory on a 3×3×3 mesh, with the cells as VASP had relaxed them. The ions' part of κ is VASP's, with Born charges from a finite field at one k-point. The spectrum is VASP's, of independent electrons on a 3×3×3 mesh, with the empty bands raised by HSE06's shift. Tauc's line is fitted where α is 30,000 to 200,000 per cm, and no gap is given where it ends well below the cells' lowest transitions. The index is at 633 nm, from our DFT code's ε∞, with that spectrum's dispersion.", "check_against_measurements": {"summary": "Against measurements on dense films and bulk glasses of oxides and oxynitrides, this method's mean error, and its root-mean-square error in a change, were: density 1% low and 5% (45 cases); Young's modulus 18% low and 21% (29 cases); index 1% high and 3% (34 cases); dielectric constant κ 3% low and 37% (76 cases); Tauc gap 13% low and 23% (31 cases, and 1 with no value). Over amorphous materials of all sorts, they were 1% high and 2% for 50 bond lengths, and 1% high and 13% for 53 coordination numbers. No formation energy or thermal conductivity was compared. Those cases had ε∞ from VASP's finite field at one k-point, so the index and κ with our DFT code's ε∞ haven't been compared with measurements.", "properties": {"density": {"bar": "met", "least_change_taken_as_resolved": "12%"}, "Young's modulus": {"bar": "missed, with an error in a change of 21% (23% among films), against a bar of 11% and 64% for predicting no change", "least_change_taken_as_resolved": "26%"}, "refractive index": {"bar": "missed, with an error in a change of 4.1% among films, against a bar of 3.5% and 19% for predicting no change", "least_change_taken_as_resolved": "7%"}, "dielectric constant κ": {"bar": "missed, with an error in a change of 37% (45% among films), against a bar of 15% and 90% for predicting no change", "least_change_taken_as_resolved": "57%"}, "mean bond length": {"bar": "missed, with an error in a change of 2.7% among films, against a bar of 2% and 22% for predicting no change", "least_change_taken_as_resolved": "4%"}, "mean coordination number": {"bar": "missed, with an error in a change of 13% (15% among films), against a bar of 10% and 69% for predicting no change", "least_change_taken_as_resolved": "17%"}}}, "density_g_per_cm3": {"mean": 6.857, "standard_error": 0.039, "cells": 6}, "youngs_modulus_gpa": {"mean": 112.836, "standard_error": 3.275, "cells": 6}, "refractive_index": {"mean": 2.213, "standard_error": 0.01, "cells": 4}, "static_dielectric_constant": {"mean": 16.109, "standard_error": 0.767, "cells": 4}, "mean_coordination": {"mean": 5.646, "standard_error": 0.035, "cells": 6}, "mean_bond_length_angstrom": {"mean": 2.149, "standard_error": 0.001, "cells": 6}, "formation_energy_ev_per_atom": {"mean": -1.777, "standard_error": 0.006, "cells": 6}, "reuss_lower_bound_on_youngs_modulus_gpa": 103.593, "neighbours": {"In": {"O": {"number": 5.625, "median_distance_angstrom": 2.157}}, "O": {"In": {"number": 3.266, "median_distance_angstrom": 2.157}, "Sn": {"number": 0.376, "median_distance_angstrom": 2.076}}, "Sn": {"O": {"number": 5.833, "median_distance_angstrom": 2.076}}}, "notes_on_the_results": {"remarks": ["4 of the 6 melts showed Bragg peaks at first, and ended amorphous only when cooled again, faster.", "HSE06's highest filled and lowest empty levels at Γ, which may be a defect's, lie 2.19, 1.86, 2.05, 2.08 eV apart in the cells. It puts the six levels on each side of the gap 1.05 eV further apart, on average, than r²SCAN does.", "No Tauc gap is given, since the fitted line ends below the cells' lowest transitions.", "The cells' own indices are 2.192, 2.239, 2.217, 2.203, and those cells' mean density is 6.899 g/cm³."]}, "run_times": ["melt and quench on the learned potential PET-MAD-S 1.6, 6 runs (102 atoms): 3,365 to 5,942 s each on 16 vCPUs (AMD EPYC, Intel Xeon).", "r²SCAN response to a field in our DFT code, 4 runs (102 atoms): 28 to 34 s each on one H100."]}